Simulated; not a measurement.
{"material": "TaN on InGaP₂(001)", "family": "semiconductors under one contact", "design": {"semiconductor": "InGaP2", "face": "(001)", "contact": "TaN"}, "name": "TaN on InGaP₂(001)", "semiconductor": "InGaP2", "semiconductor_face": "(001)", "contact": "TaN", "contact_structure": "rock salt", "contact_space_group": "Fm-3m", "spin": "none, so any magnetic order is left out", "terminating_element": null, "segregated_element": null, "method": "Periodic cells of alternating semiconductor and contact, each with two interfaces and its own orientation of the contact, which takes the strain. The learned potential PET-MAD chose each cell's endings and arrangement. Our DFT code then relaxed all but the semiconductor's middle in r²SCAN (PAW, 480 eV). A barrier joins r²SCAN's Fermi level to the bulk's HSE06 band edges through the electrostatic potential in that middle, with spin–orbit coupling in the valence edge. It and the interface energy are means of the cell's two interfaces. The interface energy is against the bulk semiconductor and a bulk supercell of the strained contact that is free to distort, at the chemical potentials given, which are in the middle of any range that is left free, and against the pure element for any added atoms. That supercell has the area in which the cell was searched, and is at least 8 Å thick. The interface energy with no reservoir has each cell at the potentials that favour it least, of those that the two crystals allow with the difference between the two mixed elements held as given. A relaxation has settled once its forces are under 0.12 eV/Å and the next step promises under 0.03 eV, or once they are under 0.35 eV/Å and two steps have gained under 0.03 eV.", "check_against_measurements": {"summary": "The calculated electron barriers were compared with 84 published values, for cleanly laid metals and a few silicides on 16 semiconductors, and their difference between two semiconductors under one contact was 0.42 eV off (root mean square), or 0.38 eV without two partly finished cases. Diamond, SiC, GaN and ZnO were then set aside, as their barriers had been 0.6 to 1.2 eV off in separate checks of changing the contact, and on the other eleven it was 0.30 eV off, against 0.58 eV for predicting none, with barriers that were 0.16 eV too low on average, and nearly 0.4 eV on ZnS, ZnTe and CdTe. The difference between two contacts on one III–V crystal was worse than predicting none, and so was that between two nitrides or other such compounds on Si or Ge. On Ge, counting a later comparison, six of the seven contacts that were calculated under 0.35 eV measure 0.49 to 0.60. The ordered alloys, InAs, GaSb, AlSb, AlP, BP, BAs, BeTe, CdSe, the polar faces of CdS, compound contacts on any of these but Si and Ge, hole barriers, interface energies and the effect of changing the face are unchecked.", "properties": {"electron barrier": {"bar": "missed, with an error in a change of 0.42 eV, against a bar of 0.40 and 1.50 for predicting no change, once two partly finished cases are counted", "least_change_taken_as_resolved": "0.45 eV"}}, "failed": {"a barrier's change between two contacts on one III–V crystal": "an error in a change of 0.22 eV, against a bar of 0.40 and 0.17 for predicting no change", "a barrier's change between two nitrides or other such compounds on Si or Ge": "an error in a change of 0.36 eV, against a bar of 0.40 and 0.26 for predicting no change"}}, "notes": ["every interface is clean and at 0 K; the search lets the outer 3 to 4 Å of each crystal mix, which for a reactive metal can take up most or all of the contact, as that may be only 11 Å thick", "the search is short and can miss the lowest arrangement, and the barriers have no image lowering or band bending", "the k-mesh is shifted to leave out the zone's centre, so states at a band's very edge aren't sampled; a negative barrier means that the Fermi level lies in the band, and its size is rough", "VASP supplied the band edges' small steps from the k-mesh to the true extrema, and the spin–orbit shift", "the two mixed elements' chemical potentials differ as the energies of formation of InP and GaP do, or as nearly as the contact allows", "InGaP₂ is an ordered crystal, which stands for the alloy with equal parts"], "caution": "Some of these results are doubtful; see the notes after them.", "electron_barrier_eV": 0.89, "hole_barrier_eV": 0.85, "hse06_band_gap_eV": 1.73, "interface_energy_J_per_m2": 0.95, "interface_energy_with_no_reservoir_J_per_m2": 1.29, "values_are": "means over the cells", "cells_without_a_result": 0, "barrier_standard_error_eV": 0.1, "barrier_standard_error_is": "from these cells' scatter", "chemical_potentials_against_the_elements_eV": {"In": -0.35, "Ga": -0.64, "P": -0.35, "Ta": -0.96, "N": -0.96}, "cells": [{"contact_face": "(111)", "contact_strains_percent": [5.1, 1.1], "area_angstrom2": 80.1, "formula": "Ga20In26N54P45Ta49", "electron_barrier_eV": 1.02, "hole_barrier_eV": 0.71, "interface_energy_J_per_m2": 0.64, "k_mesh": [6, 2, 1], "largest_force_eV_per_angstrom": 0.116, "relaxation_settled": true, "thickest_mixed_layer_angstrom": 0.0, "contact_atoms": 103, "contact_atoms_over_3.6_angstrom_from_the_semiconductors": 75, "structure_from_the_learned_potential": {"lattice_angstrom": [[4.002, 4.002, 0.0], [-12.006, 8.004, 0.0], [0.703, -2.816, 41.388]], "species": ["Ta", "Ta", "Ta", "Ta", "Ta", "Ta", "Ta", "Ta", "Ta", "N", "N", "N", "N", "N", "N", "N", "N", "N", "Ta", "Ta", "Ta", "Ta", "In", "P", "P", "P", "P", "P", "In", "In", "In", "In", "In", "P", "P", "P", "P", "P", "Ga", "Ga", "Ga", "Ga", "Ga", "P", "P", "P", "P", "P", "In", "In", "In", "In", "In", "P", "P", "P", "P", "P", "Ga", "Ga", "Ga", "Ga", "Ga", "P", "P", "P", "P", "P", "In", "In", "In", "In", "In", "P", "P", "P", "P", "P", "Ga", "Ga", "Ga", "Ga", "Ga", "P", "P", "P", "P", "P", "In", "In", "In", "In", "In", "P", "P", "P", "P", "P", "Ga", "Ga", "Ga", "Ga", "Ga", "P", "P", "P", "P", "P", "In", "In", "In", "In", "In", "N", "N", "N", "N", "N", "N", "N", "N", "N", "Ta", "Ta", "Ta", "Ta", "Ta", "Ta", "Ta", "Ta", "Ta", "N", "N", "N", "N", "N", "N", "N", "N", "N", "Ta", "Ta", "Ta", "Ta", "Ta", "Ta", "Ta", "Ta", "Ta", "N", "N", "N", "N", "N", "N", "N", "N", "N", "Ta", "Ta", "Ta", "Ta", "Ta", "Ta", "Ta", "Ta", "Ta", "N", "N", "N", "N", "N", "N", "N", "N", "N", "Ta", "Ta", "Ta", "Ta", "Ta", "Ta", "Ta", "Ta", "Ta", "N", "N", "N", "N", "N", "N", "N", "N", "N"], "cartesian_positions_angstrom": [[-1.705, 7.27, -15.44], [2.77, 2.799, -15.379], [-10.025, 7.877, -15.513], [-6.867, 8.769, -15.359], [-7.765, 5.74, -15.481], [-4.813, 6.362, -15.428], [-2.44, 4.436, -15.399], [-0.12, 2.07, -15.466], [0.724, 5.238, -15.236], [-0.578, 3.922, -14.494], [-5.084, 8.34, -14.489], [2.519, 4.748, -14.409], [-8.213, 7.397, -14.345], [1.561, 1.632, -14.128], [-3.791, 3.003, -14.282], [-6.15, 5.138, -14.208], [-3.039, 6.046, -14.062], [-7.377, 10.526, -14.196], [-3.516, 7.854, -13.236], [-8.629, 8.952, -13.204], [0.215, 0.301, -13.193], [-4.36, 4.536, -13.169], [-0.151, 3.33, -12.362], [-5.935, 8.056, -11.747], [2.24, 3.959, -11.467], [-2.409, 4.048, -11.408], [-10.031, 8.0, -11.372], [-1.972, 7.972, -11.286], [-5.924, 9.874, -9.966], [-6.032, 6.206, -9.985], [-2.098, 1.984, -9.901], [-9.922, 10.021, -9.812], [-2.036, 5.939, -9.776], [-0.018, 2.024, -8.378], [-7.98, 6.024, -8.35], [-7.907, 9.992, -8.324], [-4.083, 6.038, -8.321], [-0.022, 5.966, -8.272], [-7.992, 8.004, -7.02], [-4.031, 4.023, -7.026], [-3.996, 8.03, -7.028], [0.026, 0.009, -7.051], [-0.007, 3.971, -6.992], [-9.997, 8.012, -5.72], [-2.01, 8.002, -5.707], [-5.994, 8.008, -5.709], [2.021, 3.995, -5.724], [-2.023, 3.997, -5.714], [-6.003, 10.005, -4.164], [-2.001, 6.003, -4.164], [-6.003, 6.003, -4.164], [2.001, 2.001, -4.164], [-2.001, 2.001, -4.164], [-8.004, 6.003, -2.616], [0.0, 6.003, -2.616], [-4.002, 6.003, -2.616], [-8.004, 10.005, -2.616], [0.0, 2.001, -2.616], [-8.004, 8.004, -1.308], [-4.002, 4.002, -1.308], [-4.002, 8.004, -1.308], [0.0, 0.0, -1.308], [0.0, 4.002, -1.308], [-10.005, 8.004, 0.0], [-2.001, 8.004, 0.0], [-6.003, 8.004, 0.0], [2.001, 4.002, 0.0], [-2.001, 4.002, 0.0], [-6.003, 10.005, 1.549], [-2.001, 6.003, 1.549], [-6.003, 6.003, 1.549], [2.001, 2.001, 1.549], [-2.001, 2.001, 1.549], [-8.004, 6.003, 3.098], [0.0, 6.003, 3.098], [-4.002, 6.003, 3.098], [-8.004, 10.005, 3.098], [0.0, 2.001, 3.098], [-8.004, 8.004, 4.406], [-4.002, 4.002, 4.406], [-4.002, 8.004, 4.406], [0.0, 0.0, 4.406], [0.0, 4.002, 4.406], [-10.011, 8.019, 5.714], [-2.005, 7.995, 5.709], [-5.997, 8.007, 5.707], [2.002, 3.994, 5.713], [-1.996, 3.972, 5.709], [-2.013, 5.98, 7.242], [-5.996, 10.014, 7.249], [-6.009, 6.002, 7.254], [-1.969, 1.978, 7.283], [1.965, 2.012, 7.29], [-0.004, 5.964, 8.777], [-8.004, 10.023, 8.787], [-4.005, 5.938, 8.795], [-8.008, 6.051, 8.804], [-0.008, 1.984, 8.898], [-4.001, 7.994, 10.016], [-3.979, 3.899, 10.128], [-8.027, 8.089, 10.146], [-0.051, 4.051, 10.178], [-7.961, 11.935, 10.194], [-2.022, 7.906, 11.358], [-5.972, 8.059, 11.36], [1.988, 3.975, 11.44], [-2.063, 4.034, 11.541], [-9.949, 7.947, 11.555], [-4.951, 9.895, 12.816], [-1.41, 1.959, 12.853], [-3.059, 6.072, 12.817], [-6.049, 5.982, 12.807], [1.364, 2.001, 12.897], [-5.19, 9.25, 15.029], [-1.675, 1.674, 15.061], [-2.806, 6.833, 15.048], [-8.202, 8.319, 15.064], [-0.659, 4.756, 15.125], [-3.704, 3.841, 15.109], [-7.288, 11.386, 15.103], [1.61, 2.521, 15.065], [-6.006, 6.086, 15.072], [-0.98, 6.638, 15.914], [-9.466, 7.084, 15.95], [-1.859, 3.494, 16.005], [-8.57, 10.156, 15.893], [-4.205, 5.697, 15.942], [-6.356, 7.914, 15.945], [1.186, 4.298, 15.989], [-3.353, 8.69, 16.171], [0.192, 1.165, 16.205], [-5.474, 4.27, 17.249], [-0.182, 3.031, 17.303], [-7.776, 6.584, 17.298], [-9.928, 8.748, 17.288], [-2.558, 5.056, 17.444], [2.809, 3.708, 17.343], [0.499, 5.966, 17.439], [-7.016, 9.545, 17.387], [-4.773, 7.268, 17.321], [1.414, 2.358, 18.581], [-7.347, 11.47, 18.488], [-0.773, 4.568, 18.68], [-1.517, 1.612, 18.45], [-2.913, 7.029, 18.463], [-3.937, 3.772, 18.662], [-5.079, 9.141, 18.406], [-6.133, 5.888, 18.548], [-8.338, 8.203, 18.642], [-8.686, 10.14, 19.74], [-9.746, 6.713, 19.789], [1.213, 4.249, 19.675], [0.027, 1.058, 19.889], [-1.291, 6.333, 19.843], [-2.204, 3.178, 19.856], [-3.526, 8.635, 19.877], [-4.253, 5.752, 19.684], [-6.395, 7.812, 19.66], [-0.282, 2.984, 20.949], [2.728, 3.723, 21.16], [-2.708, 4.997, 21.024], [0.496, 5.776, 21.069], [-4.841, 7.286, 21.116], [-5.569, 4.253, 20.893], [-7.074, 9.402, 21.061], [-7.859, 6.555, 20.918], [-10.039, 8.649, 20.861], [1.341, 2.239, 22.243], [-7.332, 11.327, 22.135], [-0.976, 4.572, 22.362], [-1.59, 1.661, 22.203], [-2.886, 6.939, 22.124], [-3.96, 3.573, 22.323], [-5.182, 9.228, 22.208], [-6.278, 5.829, 22.238], [-8.532, 8.126, 22.338], [-2.208, 3.146, 23.666], [1.038, 4.169, 23.364], [-4.353, 5.587, 23.32], [-1.405, 6.367, 23.62], [-6.574, 7.74, 23.296], [-3.571, 8.491, 23.505], [-8.784, 10.06, 23.421], [-9.821, 6.799, 23.624], [0.008, 0.928, 23.51], [-0.233, 2.829, 24.623], [2.687, 3.742, 24.796], [-2.785, 4.958, 24.682], [0.357, 5.738, 24.71], [-4.956, 7.226, 24.676], [-5.674, 4.329, 24.589], [-7.192, 9.289, 24.676], [-7.894, 6.389, 24.614], [-10.122, 8.754, 24.658]]}, "structure_relaxed_in_r2scan": {"lattice_angstrom": [[4.002, 4.002, 0.0], [-12.006, 8.004, 0.0], [0.59, -2.93, 41.361]], "species": ["Ta", "Ta", "Ta", "Ta", "Ta", "Ta", "Ta", "Ta", "Ta", "N", "N", "N", "N", "N", "N", "N", "N", "N", "Ta", "Ta", "Ta", "Ta", "In", "P", "P", "P", "P", "P", "In", "In", "In", "In", "In", "P", "P", "P", "P", "P", "Ga", "Ga", "Ga", "Ga", "Ga", "P", "P", "P", "P", "P", "In", "In", "In", "In", "In", "P", "P", "P", "P", "P", "Ga", "Ga", "Ga", "Ga", "Ga", "P", "P", "P", "P", "P", "In", "In", "In", "In", "In", "P", "P", "P", "P", "P", "Ga", "Ga", "Ga", "Ga", "Ga", "P", "P", "P", "P", "P", "In", "In", "In", "In", "In", "P", "P", "P", "P", "P", "Ga", "Ga", "Ga", "Ga", "Ga", "P", "P", "P", "P", "P", "In", "In", "In", "In", "In", "N", "N", "N", "N", "N", "N", "N", "N", "N", "Ta", "Ta", "Ta", "Ta", "Ta", "Ta", "Ta", "Ta", "Ta", "N", "N", "N", "N", "N", "N", "N", "N", "N", "Ta", "Ta", "Ta", "Ta", "Ta", "Ta", "Ta", "Ta", "Ta", "N", "N", "N", "N", "N", "N", "N", "N", "N", "Ta", "Ta", "Ta", "Ta", "Ta", "Ta", "Ta", "Ta", "Ta", "N", "N", "N", "N", "N", "N", "N", "N", "N", "Ta", "Ta", "Ta", "Ta", "Ta", "Ta", "Ta", "Ta", "Ta", "N", "N", "N", "N", "N", "N", "N", "N", "N"], "cartesian_positions_angstrom": [[-1.629, 7.368, -15.369], [2.78, 2.869, -15.299], [-10.116, 7.877, -15.459], [-6.78, 8.768, -15.341], [-7.762, 5.748, -15.522], [-4.84, 6.39, -15.33], [-2.424, 4.468, -15.413], [-0.146, 2.11, -15.444], [0.711, 5.285, -15.242], [-0.558, 3.974, -14.464], [-5.067, 8.361, -14.448], [2.5, 4.801, -14.39], [-8.23, 7.477, -14.408], [1.558, 1.678, -14.094], [-3.752, 3.029, -14.276], [-6.197, 5.229, -14.142], [-2.994, 6.058, -14.09], [-7.381, 10.464, -14.171], [-3.486, 7.89, -13.234], [-8.644, 8.962, -13.193], [0.189, 0.325, -13.218], [-4.353, 4.544, -13.142], [-0.14, 3.364, -12.36], [-5.943, 8.062, -11.739], [2.218, 3.95, -11.471], [-2.404, 4.027, -11.419], [-10.06, 8.026, -11.353], [-1.96, 7.985, -11.266], [-5.909, 9.88, -9.966], [-6.023, 6.221, -9.965], [-2.11, 1.964, -9.906], [-9.936, 10.035, -9.791], [-2.025, 5.922, -9.784], [-0.037, 2.025, -8.376], [-7.975, 6.024, -8.342], [-7.901, 9.992, -8.333], [-4.067, 6.035, -8.323], [-0.022, 5.955, -8.271], [-7.992, 8.011, -7.017], [-4.032, 4.017, -7.033], [-3.989, 8.024, -7.026], [0.024, 0.007, -7.055], [-0.014, 3.964, -6.984], [-9.998, 8.012, -5.721], [-2.005, 8.004, -5.708], [-5.991, 8.008, -5.714], [2.017, 3.994, -5.727], [-2.029, 3.999, -5.713], [-6.003, 10.005, -4.164], [-2.001, 6.003, -4.164], [-6.003, 6.003, -4.164], [2.001, 2.001, -4.164], [-2.001, 2.001, -4.164], [-8.004, 6.003, -2.616], [0.0, 6.003, -2.616], [-4.002, 6.003, -2.616], [-8.004, 10.005, -2.616], [0.0, 2.001, -2.616], [-8.004, 8.004, -1.308], [-4.002, 4.002, -1.308], [-4.002, 8.004, -1.308], [0.0, 0.0, -1.308], [0.0, 4.002, -1.308], [-10.005, 8.004, 0.0], [-2.001, 8.004, 0.0], [-6.003, 8.004, 0.0], [2.001, 4.002, 0.0], [-2.001, 4.002, 0.0], [-6.003, 10.005, 1.549], [-2.001, 6.003, 1.549], [-6.003, 6.003, 1.549], [2.001, 2.001, 1.549], [-2.001, 2.001, 1.549], [-8.004, 6.003, 3.098], [0.0, 6.003, 3.098], [-4.002, 6.003, 3.098], [-8.004, 10.005, 3.098], [0.0, 2.001, 3.098], [-8.004, 8.004, 4.406], [-4.002, 4.002, 4.406], [-4.002, 8.004, 4.406], [0.0, 0.0, 4.406], [0.0, 4.002, 4.406], [-10.009, 8.029, 5.716], [-2.007, 8.002, 5.71], [-5.999, 8.01, 5.71], [2.001, 3.999, 5.713], [-1.996, 3.978, 5.715], [-2.014, 5.987, 7.242], [-5.987, 10.023, 7.246], [-6.009, 6.006, 7.257], [-1.963, 1.977, 7.288], [1.968, 2.021, 7.294], [-0.005, 5.973, 8.78], [-7.992, 10.038, 8.787], [-4.008, 5.952, 8.799], [-8.003, 6.064, 8.814], [-0.001, 1.989, 8.9], [-3.997, 8.003, 10.014], [-3.981, 3.917, 10.118], [-8.023, 8.103, 10.137], [-0.039, 4.053, 10.171], [-7.96, 11.945, 10.198], [-2.033, 7.932, 11.366], [-5.962, 8.046, 11.369], [1.988, 3.962, 11.437], [-2.072, 4.043, 11.523], [-9.927, 7.998, 11.554], [-4.997, 9.932, 12.762], [-1.39, 1.959, 12.794], [-3.026, 6.07, 12.802], [-6.018, 5.983, 12.839], [1.338, 2.029, 12.934], [-5.152, 9.318, 14.993], [-1.661, 1.767, 15.041], [-2.768, 6.895, 14.989], [-8.168, 8.403, 15.037], [-0.611, 4.852, 15.062], [-3.69, 3.932, 15.055], [-7.26, 11.439, 15.055], [1.588, 2.536, 15.104], [-6.036, 6.096, 15.07], [-0.934, 6.746, 15.862], [-9.406, 7.222, 15.846], [-1.812, 3.637, 15.869], [-8.545, 10.295, 15.908], [-4.205, 5.839, 15.956], [-6.272, 7.992, 15.922], [1.292, 4.397, 16.004], [-3.406, 8.654, 16.154], [0.17, 1.188, 16.227], [-5.444, 4.269, 17.228], [-0.357, 3.096, 17.29], [-7.926, 6.518, 17.318], [-9.948, 8.639, 17.297], [-2.586, 5.068, 17.39], [2.753, 3.655, 17.386], [0.491, 5.964, 17.417], [-7.037, 9.546, 17.374], [-4.897, 7.256, 17.36], [1.31, 2.319, 18.574], [-7.424, 11.472, 18.484], [-0.818, 4.618, 18.707], [-1.539, 1.533, 18.463], [-3.019, 7.068, 18.42], [-3.903, 3.775, 18.675], [-5.175, 9.094, 18.403], [-6.141, 5.781, 18.606], [-8.382, 8.174, 18.707], [-8.766, 10.095, 19.736], [-9.846, 6.708, 19.796], [1.155, 4.23, 19.68], [-0.038, 0.984, 19.932], [-1.378, 6.385, 19.785], [-2.233, 3.158, 19.848], [-3.646, 8.628, 19.872], [-4.248, 5.748, 19.663], [-6.466, 7.771, 19.7], [-0.358, 2.986, 20.884], [2.676, 3.678, 21.198], [-2.726, 5.032, 21.067], [0.404, 5.779, 21.09], [-4.905, 7.24, 21.148], [-5.649, 4.258, 20.814], [-7.156, 9.394, 21.127], [-7.951, 6.556, 20.903], [-10.101, 8.654, 20.886], [1.228, 2.26, 22.288], [-7.381, 11.314, 22.151], [-1.032, 4.481, 22.384], [-1.661, 1.598, 22.164], [-2.958, 6.969, 22.086], [-4.058, 3.578, 22.296], [-5.277, 9.16, 22.218], [-6.35, 5.783, 22.268], [-8.648, 8.011, 22.365], [-2.265, 3.022, 23.652], [0.932, 4.201, 23.322], [-4.384, 5.507, 23.292], [-1.588, 6.324, 23.598], [-6.688, 7.688, 23.277], [-3.681, 8.43, 23.503], [-8.879, 9.959, 23.374], [-9.947, 6.702, 23.698], [-0.092, 0.842, 23.511], [-0.335, 2.777, 24.65], [2.582, 3.639, 24.775], [-2.856, 4.806, 24.69], [0.207, 5.734, 24.692], [-5.083, 7.14, 24.685], [-5.748, 4.25, 24.571], [-7.375, 9.18, 24.687], [-8.026, 6.297, 24.663], [-10.241, 8.674, 24.651]]}}, {"contact_face": "(100)", "contact_strains_percent": [1.8, 1.8], "area_angstrom2": 80.1, "formula": "Ga20In20N57P45Ta55", "electron_barrier_eV": 1.06, "hole_barrier_eV": 0.68, "interface_energy_J_per_m2": 1.2, "rough_electron_barriers_at_the_semiconductors_upper_and_lower_faces_from_the_field_in_its_middle_eV": [0.93, 1.19], "k_mesh": [4, 4, 1], "largest_force_eV_per_angstrom": 0.136, "relaxation_settled": true, "thickest_mixed_layer_angstrom": 0.0, "contact_atoms": 112, "contact_atoms_over_3.6_angstrom_from_the_semiconductors": 81, "structure_from_the_learned_potential": {"lattice_angstrom": [[4.002, 8.004, 0.0], [-8.004, 4.002, 0.0], [2.915, 0.811, 40.636]], "species": ["N", "N", "N", "N", "N", "N", "N", "N", "Ta", "Ta", "Ta", "Ta", "Ta", "Ta", "Ta", "Ta", "Ta", "N", "Ta", "N", "Ta", "N", "N", "Ta", "N", "Ta", "Ta", "N", "N", "N", "Ta", "P", "P", "P", "P", "P", "In", "In", "In", "In", "In", "P", "P", "P", "P", "P", "Ga", "Ga", "Ga", "Ga", "Ga", "P", "P", "P", "P", "P", "In", "In", "In", "In", "In", "P", "P", "P", "P", "P", "Ga", "Ga", "Ga", "Ga", "Ga", "P", "P", "P", "P", "P", "In", "In", "In", "In", "In", "P", "P", "P", "P", "P", "Ga", "Ga", "Ga", "Ga", "Ga", "P", "P", "P", "P", "P", "In", "In", "In", "In", "In", "P", "P", "P", "P", "P", "Ga", "Ga", "Ga", "Ga", "Ga", "P", "P", "P", "P", "P", "N", "Ta", "Ta", "N", "N", "N", "N", "N", "Ta", "Ta", "Ta", "N", "Ta", "N", "N", "Ta", "Ta", "Ta", "Ta", "Ta", "Ta", "Ta", "Ta", "Ta", "Ta", "N", "N", "N", "N", "N", "N", "N", "N", "Ta", "Ta", "Ta", "Ta", "Ta", "Ta", "Ta", "Ta", "N", "N", "N", "N", "N", "N", "N", "N", "Ta", "Ta", "Ta", "Ta", "Ta", "Ta", "Ta", "Ta", "N", "N", "N", "N", "N", "N", "N", "N", "Ta", "Ta", "Ta", "Ta", "Ta", "Ta", "Ta", "Ta", "N", "N", "N", "N", "N", "N", "N", "N"], "cartesian_positions_angstrom": [[-4.09, 7.926, -15.85], [2.691, 6.948, -15.958], [0.7, 2.934, -15.905], [-3.283, 5.001, -15.917], [-2.019, 1.806, -15.949], [-5.975, 3.855, -15.888], [-0.118, 5.865, -15.98], [-1.29, 9.011, -15.864], [-0.036, 0.801, -16.005], [1.912, 4.858, -15.984], [-3.273, 10.014, -15.93], [-3.984, 2.914, -15.941], [0.668, 7.861, -15.913], [-5.282, 5.998, -15.934], [-2.09, 6.854, -15.843], [-1.213, 3.979, -15.931], [-2.088, 1.873, -13.917], [-2.485, 6.744, -13.859], [2.741, 7.055, -13.793], [-0.153, 1.022, -13.86], [-6.414, 4.024, -13.786], [-1.019, 3.825, -13.776], [2.038, 5.058, -13.856], [-0.894, 8.949, -13.749], [-5.343, 5.935, -13.838], [1.06, 3.344, -13.752], [-2.881, 4.652, -13.674], [-3.21, 9.968, -13.758], [-4.133, 2.86, -13.756], [0.874, 7.961, -13.727], [-3.933, 8.06, -13.306], [-2.05, 8.202, -11.522], [-5.765, 7.818, -11.446], [2.953, 7.862, -11.29], [-2.936, 4.155, -11.239], [-6.809, 3.989, -11.246], [-1.962, 2.098, -10.021], [-1.997, 6.111, -9.996], [2.132, 5.857, -9.888], [-5.956, 5.941, -9.81], [-2.055, 10.03, -9.803], [0.027, 6.022, -8.447], [-3.963, 1.98, -8.389], [-0.028, 2.061, -8.339], [-3.943, 6.029, -8.289], [-4.001, 9.96, -8.197], [-3.964, 3.994, -7.051], [-4.007, 7.974, -6.932], [-0.022, 0.032, -7.02], [-0.017, 4.046, -7.052], [0.014, 8.0, -7.072], [-5.99, 4.006, -5.739], [1.965, 4.004, -5.698], [1.987, 8.007, -5.715], [-1.991, 4.007, -5.712], [-1.964, 7.993, -5.705], [-2.001, 10.005, -4.164], [-6.003, 6.003, -4.164], [2.001, 6.003, -4.164], [-2.001, 2.001, -4.164], [-2.001, 6.003, -4.164], [0.0, 10.005, -2.616], [-4.002, 6.003, -2.616], [-4.002, 10.005, -2.616], [0.0, 2.001, -2.616], [0.0, 6.003, -2.616], [-4.002, 4.002, -1.308], [-4.002, 8.004, -1.308], [0.0, 0.0, -1.308], [0.0, 4.002, -1.308], [0.0, 8.004, -1.308], [-6.003, 4.002, 0.0], [2.001, 4.002, 0.0], [2.001, 8.004, 0.0], [-2.001, 4.002, 0.0], [-2.001, 8.004, 0.0], [-2.001, 10.005, 1.549], [-6.003, 6.003, 1.549], [2.001, 6.003, 1.549], [-2.001, 2.001, 1.549], [-2.001, 6.003, 1.549], [0.0, 10.005, 3.098], [-4.002, 6.003, 3.098], [-4.002, 10.005, 3.098], [0.0, 2.001, 3.098], [0.0, 6.003, 3.098], [-4.002, 4.002, 4.406], [-4.002, 8.004, 4.406], [0.0, 0.0, 4.406], [0.0, 4.002, 4.406], [0.0, 8.004, 4.406], [-6.0, 4.037, 5.74], [1.989, 3.982, 5.717], [1.997, 7.937, 5.686], [-1.983, 4.05, 5.7], [-2.006, 7.975, 5.713], [-1.91, 1.984, 7.123], [-2.037, 9.994, 7.231], [1.884, 5.959, 7.29], [-2.014, 6.01, 7.338], [-5.974, 6.041, 7.348], [-3.909, 2.005, 8.6], [-4.083, 9.971, 8.756], [-0.038, 1.989, 8.806], [-3.976, 6.034, 8.952], [-0.048, 6.049, 8.976], [-4.026, 3.882, 10.036], [-3.991, 11.948, 10.084], [0.208, 8.196, 10.121], [-3.703, 8.122, 10.198], [-0.171, 3.977, 10.228], [-5.981, 3.293, 11.281], [-1.719, 8.994, 11.319], [2.155, 8.102, 11.519], [-6.377, 7.082, 11.503], [-2.264, 3.775, 11.535], [-4.855, 7.85, 11.71], [-2.189, 1.905, 13.427], [-4.373, 7.879, 13.615], [-2.264, 6.793, 13.716], [-3.372, 9.826, 13.798], [-4.168, 2.709, 13.828], [-0.08, 0.838, 13.826], [-5.06, 5.679, 13.841], [2.678, 7.066, 13.868], [-3.023, 4.847, 13.842], [-1.346, 8.709, 13.835], [0.627, 7.811, 13.914], [-6.126, 3.608, 13.847], [1.758, 4.941, 13.933], [-1.041, 3.708, 13.934], [0.914, 2.708, 13.883], [-0.24, 5.743, 14.007], [-3.099, 9.836, 15.96], [-4.336, 2.69, 15.987], [-0.342, 0.72, 15.99], [-5.224, 5.907, 15.971], [-2.199, 6.652, 15.974], [0.938, 7.876, 16.039], [1.842, 4.604, 16.041], [-1.222, 3.891, 16.048], [-2.234, 1.923, 15.904], [-4.084, 7.833, 15.974], [-3.34, 4.678, 16.0], [-0.056, 5.858, 16.043], [-6.242, 3.922, 16.014], [-1.185, 8.632, 16.046], [2.82, 6.614, 16.039], [0.659, 2.696, 16.094], [2.741, 6.927, 18.172], [-4.36, 7.712, 18.172], [-1.252, 8.926, 18.186], [-0.37, 5.714, 18.178], [0.957, 2.81, 18.215], [-6.15, 3.608, 18.152], [-3.056, 4.818, 18.188], [-2.158, 1.612, 18.176], [-5.14, 5.57, 18.147], [-4.015, 2.832, 18.195], [-1.137, 3.573, 18.222], [-0.022, 0.809, 18.198], [-3.389, 9.709, 18.166], [-2.276, 6.968, 18.154], [0.612, 7.704, 18.226], [1.719, 4.953, 18.196], [1.789, 4.622, 20.327], [-5.229, 5.919, 20.278], [-2.194, 6.601, 20.3], [-1.214, 3.905, 20.357], [-0.353, 0.693, 20.356], [-3.059, 9.829, 20.323], [-4.35, 2.688, 20.352], [0.922, 7.832, 20.383], [-6.248, 3.94, 20.35], [-1.175, 8.577, 20.364], [-2.244, 1.94, 20.371], [2.833, 6.585, 20.31], [-4.068, 7.849, 20.375], [-3.366, 4.676, 20.385], [-0.065, 5.859, 20.363], [0.638, 2.67, 20.394], [0.719, 2.913, 22.563], [-6.081, 3.736, 22.536], [-3.32, 4.819, 22.594], [-2.146, 1.612, 22.559], [2.705, 6.917, 22.475], [-4.061, 7.763, 22.576], [-1.338, 8.836, 22.552], [-0.146, 5.611, 22.542], [-3.342, 9.905, 22.453], [-2.078, 6.692, 22.455], [0.602, 7.743, 22.578], [1.97, 4.806, 22.487], [-5.312, 5.89, 22.436], [-4.075, 2.674, 22.51], [-1.395, 3.725, 22.52], [-0.034, 0.793, 22.527]]}, "structure_relaxed_in_r2scan": {"lattice_angstrom": [[4.002, 8.004, 0.0], [-8.004, 4.002, 0.0], [2.88, 0.765, 40.628]], "species": ["N", "N", "N", "N", "N", "N", "N", "N", "Ta", "Ta", "Ta", "Ta", "Ta", "Ta", "Ta", "Ta", "Ta", "N", "Ta", "N", "Ta", "N", "N", "Ta", "N", "Ta", "Ta", "N", "N", "N", "Ta", "P", "P", "P", "P", "P", "In", "In", "In", "In", "In", "P", "P", "P", "P", "P", "Ga", "Ga", "Ga", "Ga", "Ga", "P", "P", "P", "P", "P", "In", "In", "In", "In", "In", "P", "P", "P", "P", "P", "Ga", "Ga", "Ga", "Ga", "Ga", "P", "P", "P", "P", "P", "In", "In", "In", "In", "In", "P", "P", "P", "P", "P", "Ga", "Ga", "Ga", "Ga", "Ga", "P", "P", "P", "P", "P", "In", "In", "In", "In", "In", "P", "P", "P", "P", "P", "Ga", "Ga", "Ga", "Ga", "Ga", "P", "P", "P", "P", "P", "N", "Ta", "Ta", "N", "N", "N", "N", "N", "Ta", "Ta", "Ta", "N", "Ta", "N", "N", "Ta", "Ta", "Ta", "Ta", "Ta", "Ta", "Ta", "Ta", "Ta", "Ta", "N", "N", "N", "N", "N", "N", "N", "N", "Ta", "Ta", "Ta", "Ta", "Ta", "Ta", "Ta", "Ta", "N", "N", "N", "N", "N", "N", "N", "N", "Ta", "Ta", "Ta", "Ta", "Ta", "Ta", "Ta", "Ta", "N", "N", "N", "N", "N", "N", "N", "N", "Ta", "Ta", "Ta", "Ta", "Ta", "Ta", "Ta", "Ta", "N", "N", "N", "N", "N", "N", "N", "N"], "cartesian_positions_angstrom": [[-4.121, 8.02, -15.962], [2.801, 6.943, -15.956], [0.733, 2.904, -15.935], [-3.214, 5.093, -15.961], [-2.014, 1.751, -15.868], [-5.871, 3.957, -15.904], [-0.111, 5.857, -15.977], [-1.162, 9.096, -15.863], [0.047, 0.818, -15.965], [1.848, 4.88, -15.915], [-3.159, 10.118, -15.896], [-3.897, 2.995, -15.987], [0.74, 7.84, -15.874], [-5.216, 6.109, -15.903], [-1.94, 6.93, -15.882], [-1.171, 3.915, -15.874], [-2.036, 1.913, -13.844], [-2.411, 6.92, -13.912], [2.661, 7.046, -13.749], [-0.113, 0.957, -13.848], [-6.346, 3.995, -13.812], [-0.971, 3.828, -13.695], [2.119, 5.052, -13.811], [-0.87, 8.909, -13.751], [-5.252, 6.027, -13.852], [1.059, 3.372, -13.733], [-2.847, 4.646, -13.724], [-3.17, 9.952, -13.751], [-4.077, 2.886, -13.797], [0.874, 7.939, -13.656], [-3.89, 8.084, -13.221], [-2.012, 8.221, -11.474], [-5.754, 7.791, -11.417], [2.955, 7.886, -11.294], [-3.001, 4.126, -11.278], [-6.816, 3.998, -11.25], [-1.971, 2.111, -10.042], [-1.997, 6.064, -10.02], [2.123, 5.857, -9.893], [-5.952, 5.916, -9.778], [-2.06, 10.057, -9.771], [0.019, 6.016, -8.45], [-3.952, 1.984, -8.384], [-0.041, 2.055, -8.343], [-3.925, 6.014, -8.287], [-4.015, 9.952, -8.193], [-3.96, 3.986, -7.04], [-4.01, 7.959, -6.934], [-0.033, 0.029, -7.018], [-0.013, 4.04, -7.055], [0.004, 8.001, -7.075], [-5.995, 4.006, -5.74], [1.966, 4.004, -5.699], [1.976, 8.006, -5.714], [-1.985, 4.007, -5.709], [-1.971, 7.993, -5.706], [-2.001, 10.005, -4.164], [-6.003, 6.003, -4.164], [2.001, 6.003, -4.164], [-2.001, 2.001, -4.164], [-2.001, 6.003, -4.164], [0.0, 10.005, -2.616], [-4.002, 6.003, -2.616], [-4.002, 10.005, -2.616], [0.0, 2.001, -2.616], [0.0, 6.003, -2.616], [-4.002, 4.002, -1.308], [-4.002, 8.004, -1.308], [0.0, 0.0, -1.308], [0.0, 4.002, -1.308], [0.0, 8.004, -1.308], [-6.003, 4.002, 0.0], [2.001, 4.002, 0.0], [2.001, 8.004, 0.0], [-2.001, 4.002, 0.0], [-2.001, 8.004, 0.0], [-2.001, 10.005, 1.549], [-6.003, 6.003, 1.549], [2.001, 6.003, 1.549], [-2.001, 2.001, 1.549], [-2.001, 6.003, 1.549], [0.0, 10.005, 3.098], [-4.002, 6.003, 3.098], [-4.002, 10.005, 3.098], [0.0, 2.001, 3.098], [0.0, 6.003, 3.098], [-4.002, 4.002, 4.406], [-4.002, 8.004, 4.406], [0.0, 0.0, 4.406], [0.0, 4.002, 4.406], [0.0, 8.004, 4.406], [-6.001, 4.038, 5.742], [1.99, 3.997, 5.719], [1.998, 7.959, 5.698], [-1.982, 4.041, 5.704], [-2.01, 7.978, 5.714], [-1.888, 1.992, 7.154], [-2.038, 9.996, 7.226], [1.89, 5.976, 7.286], [-2.014, 6.005, 7.318], [-5.97, 6.047, 7.331], [-3.914, 2.006, 8.607], [-4.078, 9.991, 8.759], [-0.002, 2.01, 8.839], [-3.973, 6.026, 8.938], [-0.055, 6.066, 8.962], [-4.041, 3.88, 10.039], [-3.978, 11.964, 10.103], [0.184, 8.197, 10.122], [-3.73, 8.113, 10.168], [-0.177, 4.024, 10.222], [-5.981, 3.253, 11.311], [-1.764, 8.984, 11.317], [2.14, 8.103, 11.512], [-6.462, 7.149, 11.589], [-2.252, 3.782, 11.536], [-4.892, 7.821, 11.668], [-2.216, 1.915, 13.339], [-4.519, 7.72, 13.585], [-2.358, 6.786, 13.592], [-3.243, 9.787, 13.941], [-4.139, 2.691, 13.854], [-0.243, 0.844, 13.926], [-5.059, 5.653, 13.762], [2.582, 7.056, 13.934], [-3.048, 4.864, 13.793], [-1.279, 8.544, 13.822], [0.644, 7.838, 13.864], [-6.065, 3.634, 13.903], [1.789, 4.966, 14.014], [-1.159, 3.691, 14.032], [0.885, 2.652, 13.934], [-0.337, 5.723, 14.036], [-3.076, 9.877, 16.012], [-4.382, 2.777, 15.994], [-0.455, 0.778, 16.098], [-5.313, 5.885, 15.921], [-2.191, 6.7, 15.867], [0.943, 7.862, 16.025], [1.845, 4.595, 16.085], [-1.265, 3.925, 16.125], [-2.309, 1.911, 16.043], [-4.11, 7.811, 15.972], [-3.356, 4.75, 16.005], [-0.054, 5.854, 16.075], [-6.34, 3.962, 16.024], [-1.186, 8.699, 16.021], [2.844, 6.623, 16.074], [0.587, 2.756, 16.131], [2.754, 6.959, 18.164], [-4.375, 7.72, 18.215], [-1.286, 8.92, 18.267], [-0.429, 5.702, 18.152], [0.967, 2.869, 18.247], [-6.155, 3.613, 18.104], [-3.1, 4.849, 18.29], [-2.124, 1.643, 18.283], [-5.194, 5.617, 18.122], [-4.074, 2.812, 18.233], [-1.182, 3.6, 18.29], [-0.012, 0.852, 18.208], [-3.384, 9.702, 18.191], [-2.262, 6.951, 18.083], [0.668, 7.74, 18.238], [1.736, 4.998, 18.17], [1.716, 4.671, 20.278], [-5.102, 5.761, 20.33], [-2.3, 6.661, 20.296], [-1.106, 3.842, 20.442], [-0.387, 0.721, 20.297], [-3.024, 9.777, 20.326], [-4.382, 2.728, 20.444], [0.955, 7.77, 20.487], [-6.312, 3.899, 20.264], [-1.103, 8.591, 20.354], [-2.297, 1.867, 20.464], [2.882, 6.622, 20.287], [-4.214, 7.872, 20.391], [-3.193, 4.594, 20.466], [-0.188, 5.881, 20.317], [0.8, 2.633, 20.432], [0.71, 2.876, 22.642], [-6.049, 3.771, 22.428], [-3.405, 4.653, 22.642], [-2.23, 1.536, 22.619], [2.668, 6.87, 22.438], [-4.026, 7.807, 22.556], [-1.433, 8.666, 22.475], [-0.213, 5.566, 22.516], [-3.299, 9.913, 22.514], [-2.174, 6.538, 22.494], [0.556, 7.673, 22.621], [1.914, 4.777, 22.486], [-5.278, 5.908, 22.482], [-4.183, 2.522, 22.602], [-1.417, 3.655, 22.532], [-0.109, 0.762, 22.512]]}}, {"contact_face": "(111)", "contact_strains_percent": [1.2, -5.5], "area_angstrom2": 96.1, "formula": "Ga25In24N60P54Ta59", "electron_barrier_eV": 0.87, "hole_barrier_eV": 0.86, "interface_energy_J_per_m2": 0.89, "k_mesh": [4, 4, 1], "largest_force_eV_per_angstrom": 0.122, "relaxation_settled": true, "thickest_mixed_layer_angstrom": 0.0, "contact_atoms": 119, "contact_atoms_over_3.6_angstrom_from_the_semiconductors": 85, "structure_from_the_learned_potential": {"lattice_angstrom": [[4.002, 8.004, 0.0], [-8.004, 8.004, 0.0], [1.318, -6.299, 38.92]], "species": ["Ta", "Ta", "Ta", "Ta", "Ta", "Ta", "Ta", "Ta", "Ta", "Ta", "Ta", "Ta", "N", "N", "N", "N", "N", "N", "N", "N", "N", "N", "N", "N", "Ta", "Ta", "Ta", "Ta", "Ta", "Ga", "P", "P", "P", "P", "P", "P", "In", "In", "In", "In", "In", "In", "P", "P", "P", "P", "P", "P", "Ga", "Ga", "Ga", "Ga", "Ga", "Ga", "P", "P", "P", "P", "P", "P", "In", "In", "In", "In", "In", "In", "P", "P", "P", "P", "P", "P", "Ga", "Ga", "Ga", "Ga", "Ga", "Ga", "P", "P", "P", "P", "P", "P", "In", "In", "In", "In", "In", "In", "P", "P", "P", "P", "P", "P", "Ga", "Ga", "Ga", "Ga", "Ga", "Ga", "P", "P", "P", "P", "P", "P", "In", "In", "In", "In", "In", "In", "P", "P", "P", "P", "P", "P", "Ga", "Ga", "Ga", "Ga", "Ga", "Ga", "P", "P", "P", "P", "P", "P", "Ta", "Ta", "Ta", "Ta", "Ta", "Ta", "N", "N", "N", "N", "N", "N", "N", "N", "N", "N", "N", "N", "Ta", "Ta", "Ta", "Ta", "Ta", "Ta", "Ta", "Ta", "Ta", "Ta", "Ta", "Ta", "N", "N", "N", "N", "N", "N", "N", "N", "N", "N", "N", "N", "Ta", "Ta", "Ta", "Ta", "Ta", "Ta", "Ta", "Ta", "Ta", "Ta", "Ta", "Ta", "N", "N", "N", "N", "N", "N", "N", "N", "N", "N", "N", "N", "Ta", "Ta", "Ta", "Ta", "Ta", "Ta", "Ta", "Ta", "Ta", "Ta", "Ta", "Ta", "N", "N", "N", "N", "N", "N", "N", "N", "N", "N", "N", "N"], "cartesian_positions_angstrom": [[1.378, 7.215, -15.654], [-1.334, 1.879, -15.587], [-2.04, 12.497, -15.541], [-3.756, 14.992, -15.537], [-3.068, 4.628, -15.418], [-3.332, 9.891, -15.488], [-6.465, 9.934, -15.46], [-0.028, 4.381, -15.428], [-5.284, 12.607, -15.484], [-1.82, 7.123, -15.383], [-0.499, 9.928, -15.373], [-4.753, 7.023, -15.417], [2.782, 8.065, -14.477], [-6.325, 8.067, -14.449], [-4.961, 10.748, -14.376], [-0.215, 8.119, -14.396], [-3.348, 8.109, -14.315], [1.371, 5.566, -14.274], [-3.655, 13.383, -14.28], [1.057, 10.738, -14.228], [-4.645, 5.435, -14.103], [-2.047, 10.751, -14.072], [-1.514, 5.465, -14.058], [0.114, 2.609, -13.99], [0.177, 0.692, -13.239], [-1.491, 3.62, -13.188], [0.06, 6.627, -13.191], [-3.723, 11.779, -13.171], [-0.552, 11.772, -13.073], [-3.799, 7.99, -12.443], [2.085, 7.973, -11.704], [-5.918, 12.083, -11.646], [-5.937, 8.085, -11.466], [-1.728, 7.842, -11.419], [-2.195, 12.059, -11.203], [-2.751, 4.069, -11.186], [2.116, 6.002, -10.025], [1.93, 9.856, -9.982], [-5.948, 10.193, -9.967], [-1.943, 9.922, -9.835], [-6.008, 6.14, -9.784], [-2.04, 6.024, -9.703], [-0.007, 2.019, -8.456], [0.094, 5.973, -8.385], [-4.001, 9.994, -8.34], [-4.03, 14.062, -8.303], [0.036, 9.954, -8.293], [-4.041, 6.044, -8.213], [-3.99, 3.981, -6.993], [-4.031, 8.051, -6.958], [-3.986, 12.016, -7.04], [-0.02, 0.064, -7.049], [0.022, 3.982, -7.073], [0.007, 7.952, -7.018], [-1.997, 12.0, -5.714], [-6.042, 8.02, -5.704], [-5.993, 11.996, -5.734], [2.001, 8.008, -5.714], [-1.969, 4.0, -5.728], [-1.997, 8.0, -5.709], [-2.001, 10.005, -4.164], [-6.003, 6.003, -4.164], [-6.003, 10.005, -4.164], [2.001, 6.003, -4.164], [-2.001, 2.001, -4.164], [-2.001, 6.003, -4.164], [0.0, 10.005, -2.616], [-4.002, 6.003, -2.616], [-4.002, 10.005, -2.616], [-4.002, 14.007, -2.616], [0.0, 2.001, -2.616], [0.0, 6.003, -2.616], [-4.002, 4.002, -1.308], [-4.002, 8.004, -1.308], [-4.002, 12.006, -1.308], [0.0, 0.0, -1.308], [0.0, 4.002, -1.308], [0.0, 8.004, -1.308], [-2.001, 12.006, 0.0], [-6.003, 8.004, 0.0], [-6.003, 12.006, 0.0], [2.001, 8.004, 0.0], [-2.001, 4.002, 0.0], [-2.001, 8.004, 0.0], [-2.001, 10.005, 1.549], [-6.003, 6.003, 1.549], [-6.003, 10.005, 1.549], [2.001, 6.003, 1.549], [-2.001, 2.001, 1.549], [-2.001, 6.003, 1.549], [0.0, 10.005, 3.098], [-4.002, 6.003, 3.098], [-4.002, 10.005, 3.098], [-4.002, 14.007, 3.098], [0.0, 2.001, 3.098], [0.0, 6.003, 3.098], [-4.002, 4.002, 4.406], [-4.002, 8.004, 4.406], [-4.002, 12.006, 4.406], [0.0, 0.0, 4.406], [0.0, 4.002, 4.406], [0.0, 8.004, 4.406], [-1.998, 11.95, 5.726], [-6.008, 8.009, 5.734], [-6.0, 11.996, 5.691], [2.009, 7.955, 5.693], [-2.004, 4.045, 5.694], [-2.003, 8.033, 5.745], [-2.006, 1.998, 7.138], [-2.032, 13.968, 7.228], [2.047, 5.96, 7.265], [-5.997, 10.038, 7.277], [-2.004, 6.03, 7.284], [-2.016, 9.998, 7.381], [-0.07, 2.021, 8.723], [-4.045, 6.026, 8.792], [0.034, 6.021, 8.8], [0.119, 9.98, 8.805], [-3.978, 13.887, 8.842], [-4.068, 10.031, 8.938], [3.993, 7.992, 9.95], [-4.006, 4.011, 10.019], [-0.0, 4.003, 10.019], [0.164, 7.984, 10.158], [-4.201, 7.976, 10.174], [-3.987, 11.979, 10.393], [-2.0, 8.248, 11.246], [-2.078, 4.833, 11.394], [2.189, 7.824, 11.392], [-6.245, 7.82, 11.48], [-1.694, 11.624, 11.576], [1.67, 3.626, 11.615], [-0.325, 4.188, 13.099], [-6.782, 9.66, 13.12], [-3.825, 4.217, 13.158], [-1.204, 9.663, 13.168], [-2.296, 6.848, 13.202], [-4.356, 14.954, 13.24], [-0.469, 2.413, 14.058], [-3.784, 7.677, 14.259], [0.434, 10.465, 14.261], [-0.831, 7.816, 14.285], [-4.208, 13.218, 14.326], [-1.155, 13.111, 14.35], [-2.586, 10.429, 14.297], [0.848, 5.124, 14.38], [-2.18, 5.045, 14.42], [-5.485, 10.393, 14.412], [2.203, 7.716, 14.358], [-6.871, 7.806, 14.394], [-3.99, 11.389, 15.378], [0.738, 8.645, 15.422], [-5.227, 8.532, 15.476], [-1.931, 3.209, 15.451], [-2.578, 13.966, 15.496], [-0.407, 0.845, 15.532], [-0.664, 6.075, 15.516], [2.182, 5.988, 15.636], [-2.443, 8.69, 15.639], [-3.765, 6.028, 15.697], [-1.146, 11.382, 15.654], [0.906, 3.337, 15.64], [-6.833, 9.489, 16.833], [-5.347, 6.98, 17.022], [-3.474, 4.113, 16.797], [2.009, 9.608, 16.992], [-4.231, 14.964, 16.754], [-2.725, 12.352, 16.942], [-0.814, 9.524, 16.798], [0.66, 7.029, 16.973], [-5.52, 12.187, 16.799], [-4.034, 9.683, 16.909], [-2.151, 6.893, 16.86], [-0.71, 4.361, 16.904], [2.283, 7.771, 18.176], [-4.299, 13.284, 18.214], [-2.406, 10.489, 18.08], [-0.916, 7.934, 18.279], [0.935, 5.131, 18.123], [-5.614, 10.586, 18.221], [-3.706, 7.857, 18.105], [-2.286, 5.23, 18.219], [-0.378, 2.532, 18.093], [-6.968, 7.869, 18.261], [-5.075, 5.105, 18.096], [0.392, 10.533, 18.27], [-0.506, 0.928, 19.562], [-2.652, 14.006, 19.392], [-1.192, 11.537, 19.585], [0.723, 8.698, 19.44], [2.154, 6.175, 19.628], [-3.993, 11.398, 19.33], [-2.505, 8.9, 19.61], [-0.65, 6.01, 19.366], [0.84, 3.505, 19.63], [-5.311, 8.751, 19.328], [-3.867, 6.195, 19.541], [-1.96, 3.418, 19.347], [0.565, 7.056, 20.848], [-5.538, 12.346, 20.72], [-4.091, 9.795, 20.834], [-2.224, 6.981, 20.669], [-0.74, 4.401, 20.916], [-6.871, 9.635, 20.772], [-5.439, 7.142, 20.777], [-3.534, 4.318, 20.731], [1.931, 9.843, 20.837], [-4.209, 15.077, 20.704], [-2.783, 12.388, 20.853], [-0.843, 9.725, 20.726], [2.156, 7.976, 21.978], [-4.286, 13.442, 22.116], [-2.462, 10.555, 22.027], [-0.93, 7.99, 22.072], [0.916, 5.281, 22.062], [-5.656, 10.791, 22.177], [-3.814, 7.892, 21.909], [-2.329, 5.408, 22.148], [-0.459, 2.536, 22.096], [-6.932, 7.934, 22.221], [-5.2, 5.294, 21.938], [0.431, 10.671, 22.233]]}, "structure_relaxed_in_r2scan": {"lattice_angstrom": [[4.002, 8.004, 0.0], [-8.004, 8.004, 0.0], [1.246, -6.347, 38.992]], "species": ["Ta", "Ta", "Ta", "Ta", "Ta", "Ta", "Ta", "Ta", "Ta", "Ta", "Ta", "Ta", "N", "N", "N", "N", "N", "N", "N", "N", "N", "N", "N", "N", "Ta", "Ta", "Ta", "Ta", "Ta", "Ga", "P", "P", "P", "P", "P", "P", "In", "In", "In", "In", "In", "In", "P", "P", "P", "P", "P", "P", "Ga", "Ga", "Ga", "Ga", "Ga", "Ga", "P", "P", "P", "P", "P", "P", "In", "In", "In", "In", "In", "In", "P", "P", "P", "P", "P", "P", "Ga", "Ga", "Ga", "Ga", "Ga", "Ga", "P", "P", "P", "P", "P", "P", "In", "In", "In", "In", "In", "In", "P", "P", "P", "P", "P", "P", "Ga", "Ga", "Ga", "Ga", "Ga", "Ga", "P", "P", "P", "P", "P", "P", "In", "In", "In", "In", "In", "In", "P", "P", "P", "P", "P", "P", "Ga", "Ga", "Ga", "Ga", "Ga", "Ga", "P", "P", "P", "P", "P", "P", "Ta", "Ta", "Ta", "Ta", "Ta", "Ta", "N", "N", "N", "N", "N", "N", "N", "N", "N", "N", "N", "N", "Ta", "Ta", "Ta", "Ta", "Ta", "Ta", "Ta", "Ta", "Ta", "Ta", "Ta", "Ta", "N", "N", "N", "N", "N", "N", "N", "N", "N", "N", "N", "N", "Ta", "Ta", "Ta", "Ta", "Ta", "Ta", "Ta", "Ta", "Ta", "Ta", "Ta", "Ta", "N", "N", "N", "N", "N", "N", "N", "N", "N", "N", "N", "N", "Ta", "Ta", "Ta", "Ta", "Ta", "Ta", "Ta", "Ta", "Ta", "Ta", "Ta", "Ta", "N", "N", "N", "N", "N", "N", "N", "N", "N", "N", "N", "N"], "cartesian_positions_angstrom": [[1.413, 7.374, -15.629], [-1.276, 2.025, -15.542], [-1.95, 12.665, -15.484], [-3.705, 15.087, -15.5], [-3.115, 4.778, -15.413], [-3.258, 10.028, -15.535], [-6.432, 10.09, -15.471], [0.051, 4.499, -15.452], [-5.222, 12.745, -15.518], [-1.745, 7.257, -15.394], [-0.472, 10.024, -15.388], [-4.736, 7.109, -15.346], [2.828, 8.207, -14.455], [-6.309, 8.261, -14.451], [-4.877, 10.886, -14.417], [-0.181, 8.265, -14.366], [-3.268, 8.245, -14.385], [1.461, 5.67, -14.283], [-3.608, 13.519, -14.244], [1.085, 10.916, -14.253], [-4.594, 5.637, -13.929], [-2.008, 10.887, -14.075], [-1.436, 5.532, -14.135], [0.241, 2.821, -14.006], [0.198, 0.885, -13.219], [-1.418, 3.724, -13.192], [0.164, 6.712, -13.194], [-3.682, 11.906, -13.182], [-0.501, 11.894, -13.071], [-3.809, 7.877, -12.539], [2.102, 7.983, -11.698], [-5.936, 12.127, -11.673], [-5.944, 8.084, -11.507], [-1.742, 7.788, -11.468], [-2.174, 12.022, -11.173], [-2.681, 3.99, -11.154], [2.15, 6.014, -10.02], [1.91, 9.794, -9.926], [-5.96, 10.205, -10.0], [-1.965, 9.847, -9.857], [-6.01, 6.151, -9.813], [-2.023, 6.004, -9.713], [-0.002, 2.01, -8.449], [0.11, 5.975, -8.386], [-4.016, 9.989, -8.357], [-4.007, 14.056, -8.295], [-0.004, 9.935, -8.278], [-4.039, 6.036, -8.24], [-3.999, 3.98, -7.007], [-4.036, 8.04, -6.976], [-3.979, 12.006, -7.045], [-0.012, 0.056, -7.042], [0.019, 3.983, -7.078], [-0.003, 7.937, -7.005], [-1.996, 12.0, -5.712], [-6.036, 8.02, -5.7], [-5.993, 11.996, -5.738], [2.001, 8.008, -5.712], [-1.977, 4.0, -5.733], [-2.011, 7.999, -5.706], [-2.001, 10.005, -4.164], [-6.003, 6.003, -4.164], [-6.003, 10.005, -4.164], [2.001, 6.003, -4.164], [-2.001, 2.001, -4.164], [-2.001, 6.003, -4.164], [0.0, 10.005, -2.616], [-4.002, 6.003, -2.616], [-4.002, 10.005, -2.616], [-4.002, 14.007, -2.616], [0.0, 2.001, -2.616], [0.0, 6.003, -2.616], [-4.002, 4.002, -1.308], [-4.002, 8.004, -1.308], [-4.002, 12.006, -1.308], [0.0, 0.0, -1.308], [0.0, 4.002, -1.308], [0.0, 8.004, -1.308], [-2.001, 12.006, 0.0], [-6.003, 8.004, 0.0], [-6.003, 12.006, 0.0], [2.001, 8.004, 0.0], [-2.001, 4.002, 0.0], [-2.001, 8.004, 0.0], [-2.001, 10.005, 1.549], [-6.003, 6.003, 1.549], [-6.003, 10.005, 1.549], [2.001, 6.003, 1.549], [-2.001, 2.001, 1.549], [-2.001, 6.003, 1.549], [0.0, 10.005, 3.098], [-4.002, 6.003, 3.098], [-4.002, 10.005, 3.098], [-4.002, 14.007, 3.098], [0.0, 2.001, 3.098], [0.0, 6.003, 3.098], [-4.002, 4.002, 4.406], [-4.002, 8.004, 4.406], [-4.002, 12.006, 4.406], [0.0, 0.0, 4.406], [0.0, 4.002, 4.406], [0.0, 8.004, 4.406], [-1.999, 11.959, 5.728], [-6.007, 8.02, 5.732], [-6.0, 12.009, 5.691], [2.006, 7.956, 5.69], [-2.006, 4.045, 5.693], [-2.005, 8.04, 5.743], [-2.005, 1.994, 7.135], [-2.039, 13.978, 7.234], [2.053, 5.968, 7.278], [-5.991, 10.05, 7.278], [-2.005, 6.033, 7.279], [-2.021, 10.004, 7.386], [-0.067, 2.045, 8.71], [-4.046, 6.037, 8.791], [0.029, 6.024, 8.802], [0.117, 9.98, 8.802], [-3.977, 13.912, 8.85], [-4.067, 10.06, 8.947], [4.001, 8.024, 9.954], [-3.97, 4.015, 10.017], [-0.036, 4.007, 10.037], [0.196, 7.989, 10.163], [-4.214, 8.003, 10.159], [-3.986, 12.006, 10.448], [-2.001, 8.278, 11.251], [-2.065, 4.753, 11.432], [2.215, 7.862, 11.417], [-6.232, 7.819, 11.483], [-1.635, 11.636, 11.594], [1.627, 3.655, 11.633], [-0.349, 4.233, 13.232], [-6.759, 9.675, 13.124], [-3.82, 4.19, 13.234], [-1.145, 9.658, 13.227], [-2.229, 6.881, 13.205], [-4.361, 14.961, 13.283], [-0.443, 2.363, 14.055], [-3.754, 7.626, 14.281], [0.504, 10.468, 14.359], [-0.77, 7.805, 14.301], [-4.153, 13.212, 14.336], [-1.178, 13.157, 14.296], [-2.532, 10.417, 14.36], [0.978, 5.094, 14.407], [-2.178, 5.049, 14.413], [-5.435, 10.388, 14.42], [2.207, 7.728, 14.371], [-6.848, 7.851, 14.396], [-3.915, 11.467, 15.374], [0.802, 8.662, 15.452], [-5.13, 8.54, 15.454], [-1.798, 3.259, 15.49], [-2.515, 14.009, 15.472], [-0.375, 0.833, 15.554], [-0.596, 6.071, 15.494], [2.216, 6.0, 15.654], [-2.387, 8.642, 15.621], [-3.714, 5.92, 15.72], [-1.067, 11.429, 15.674], [0.988, 3.283, 15.6], [-6.751, 9.507, 16.81], [-5.282, 7.018, 17.003], [-3.378, 4.107, 16.85], [2.033, 9.656, 17.008], [-4.184, 14.955, 16.763], [-2.664, 12.374, 16.983], [-0.826, 9.533, 16.824], [0.702, 7.06, 16.98], [-5.468, 12.191, 16.82], [-3.943, 9.693, 16.936], [-2.088, 6.845, 16.844], [-0.616, 4.35, 16.963], [2.359, 7.832, 18.214], [-4.273, 13.302, 18.254], [-2.325, 10.524, 18.162], [-0.942, 7.93, 18.301], [1.022, 5.211, 18.167], [-5.617, 10.596, 18.258], [-3.634, 7.876, 18.148], [-2.252, 5.232, 18.278], [-0.303, 2.51, 18.187], [-6.974, 7.944, 18.228], [-4.985, 5.203, 18.148], [0.381, 10.568, 18.263], [-0.528, 0.949, 19.684], [-2.616, 14.124, 19.349], [-1.173, 11.653, 19.647], [0.692, 8.783, 19.437], [2.147, 6.292, 19.721], [-3.971, 11.443, 19.345], [-2.504, 8.985, 19.666], [-0.626, 6.054, 19.41], [0.843, 3.612, 19.656], [-5.277, 8.758, 19.329], [-3.824, 6.262, 19.621], [-1.945, 3.425, 19.384], [0.512, 7.177, 20.871], [-5.521, 12.45, 20.781], [-4.16, 9.897, 20.848], [-2.202, 7.116, 20.718], [-0.786, 4.451, 20.967], [-6.876, 9.763, 20.79], [-5.491, 7.218, 20.825], [-3.507, 4.432, 20.802], [1.864, 9.919, 20.896], [-4.174, 15.126, 20.801], [-2.846, 12.547, 20.826], [-0.844, 9.866, 20.783], [2.094, 8.102, 22.11], [-4.332, 13.532, 22.234], [-2.534, 10.713, 22.078], [-0.94, 8.132, 22.16], [0.861, 5.384, 22.088], [-5.689, 10.896, 22.24], [-3.842, 8.047, 21.97], [-2.302, 5.544, 22.226], [-0.461, 2.589, 22.132], [-6.941, 8.049, 22.297], [-5.196, 5.358, 21.96], [0.406, 10.759, 22.3]]}}, {"contact_face": "(100)", "contact_strains_percent": [-4.0, -4.0], "area_angstrom2": 80.1, "formula": "Ga20In20N54P47Ta54", "electron_barrier_eV": 0.6, "hole_barrier_eV": 1.13, "interface_energy_J_per_m2": 1.08, "k_mesh": [4, 4, 1], "largest_force_eV_per_angstrom": 0.185, "relaxation_settled": false, "thickest_mixed_layer_angstrom": 0.0, "contact_atoms": 108, "contact_atoms_over_3.6_angstrom_from_the_semiconductors": 72, "structure_from_the_learned_potential": {"lattice_angstrom": [[4.002, 8.004, 0.0], [-8.004, 4.002, 0.0], [0.125, -3.419, 40.008]], "species": ["N", "N", "N", "Ta", "Ta", "Ta", "Ta", "Ta", "Ta", "Ta", "Ta", "Ta", "N", "N", "N", "N", "N", "N", "N", "N", "N", "N", "N", "N", "N", "N", "Ta", "Ta", "Ta", "Ta", "Ta", "Ta", "Ta", "N", "Ta", "Ta", "P", "P", "P", "P", "P", "P", "In", "In", "In", "In", "In", "P", "P", "P", "P", "P", "Ga", "Ga", "Ga", "Ga", "Ga", "P", "P", "P", "P", "P", "In", "In", "In", "In", "In", "P", "P", "P", "P", "P", "Ga", "Ga", "Ga", "Ga", "Ga", "P", "P", "P", "P", "P", "In", "In", "In", "In", "In", "P", "P", "P", "P", "P", "Ga", "Ga", "Ga", "Ga", "Ga", "P", "P", "P", "P", "P", "In", "In", "In", "In", "In", "P", "P", "P", "P", "P", "Ga", "Ga", "Ga", "Ga", "Ga", "P", "P", "P", "P", "P", "P", "Ta", "Ta", "Ta", "N", "Ta", "Ta", "Ta", "Ta", "Ta", "N", "N", "Ta", "N", "N", "N", "N", "N", "N", "N", "N", "N", "N", "N", "Ta", "Ta", "Ta", "Ta", "Ta", "Ta", "Ta", "Ta", "Ta", "N", "N", "N", "N", "N", "N", "N", "N", "N", "N", "N", "N", "N", "Ta", "Ta", "Ta", "Ta", "Ta", "Ta", "Ta", "Ta", "Ta", "N", "N", "N", "N", "N", "N", "N", "N", "N", "Ta", "Ta", "Ta", "Ta", "Ta", "Ta", "Ta", "Ta", "Ta"], "cartesian_positions_angstrom": [[-2.158, 10.207, -16.3], [0.547, 8.791, -16.332], [3.178, 7.496, -15.781], [-4.132, 2.772, -16.33], [-6.885, 4.204, -16.279], [-1.378, 1.485, -16.438], [-0.02, 4.109, -16.553], [1.273, 6.779, -16.461], [-4.179, 9.49, -16.223], [-1.587, 8.182, -16.405], [-2.845, 5.605, -16.324], [-5.499, 6.873, -16.244], [-4.817, 4.801, -16.156], [-2.095, 3.531, -16.102], [-0.753, 6.133, -16.086], [0.498, 2.211, -15.613], [1.832, 4.815, -15.634], [-3.523, 7.548, -15.628], [-1.446, 8.333, -14.26], [-6.747, 4.069, -14.102], [-1.574, 1.512, -14.067], [1.154, 6.874, -14.095], [-4.164, 2.701, -14.107], [-4.043, 9.571, -13.795], [-5.469, 6.775, -13.974], [-2.834, 5.516, -14.116], [-4.811, 4.785, -13.954], [-0.839, 6.169, -13.973], [-2.1, 3.497, -13.803], [0.485, 2.218, -13.542], [1.776, 4.844, -13.57], [3.189, 7.514, -13.665], [-3.45, 7.594, -13.512], [-0.183, 4.224, -13.506], [0.493, 8.782, -13.396], [-2.06, 10.194, -13.126], [-1.463, 7.648, -11.82], [0.055, 0.536, -11.565], [-5.402, 7.96, -11.368], [-4.789, 4.137, -11.505], [1.888, 8.09, -11.301], [-2.598, 3.896, -11.34], [-2.107, 9.987, -10.186], [-5.936, 5.943, -9.918], [-2.004, 6.008, -9.896], [2.023, 5.922, -9.865], [-2.09, 2.073, -9.645], [0.003, 5.956, -8.357], [-3.951, 10.051, -8.369], [0.051, 2.033, -8.325], [-0.203, 9.977, -8.342], [-3.973, 6.031, -8.294], [-4.02, 3.995, -7.026], [-3.977, 8.047, -7.03], [0.015, 0.014, -7.027], [0.023, 4.008, -6.99], [-0.027, 7.99, -7.039], [-6.005, 4.01, -5.712], [2.029, 4.012, -5.716], [1.994, 8.005, -5.746], [-2.004, 3.987, -5.727], [-1.998, 7.998, -5.709], [-2.001, 10.005, -4.164], [-6.003, 6.003, -4.164], [2.001, 6.003, -4.164], [-2.001, 2.001, -4.164], [-2.001, 6.003, -4.164], [0.0, 10.005, -2.616], [-4.002, 6.003, -2.616], [-4.002, 10.005, -2.616], [0.0, 2.001, -2.616], [0.0, 6.003, -2.616], [-4.002, 4.002, -1.308], [-4.002, 8.004, -1.308], [0.0, 0.0, -1.308], [0.0, 4.002, -1.308], [0.0, 8.004, -1.308], [-6.003, 4.002, 0.0], [2.001, 4.002, 0.0], [2.001, 8.004, 0.0], [-2.001, 4.002, 0.0], [-2.001, 8.004, 0.0], [-2.001, 10.005, 1.549], [-6.003, 6.003, 1.549], [2.001, 6.003, 1.549], [-2.001, 2.001, 1.549], [-2.001, 6.003, 1.549], [0.0, 10.005, 3.098], [-4.002, 6.003, 3.098], [-4.002, 10.005, 3.098], [0.0, 2.001, 3.098], [0.0, 6.003, 3.098], [-4.002, 4.002, 4.406], [-4.002, 8.004, 4.406], [0.0, 0.0, 4.406], [0.0, 4.002, 4.406], [0.0, 8.004, 4.406], [-5.985, 3.991, 5.72], [1.99, 4.011, 5.708], [2.003, 8.015, 5.693], [-1.997, 3.999, 5.754], [-2.01, 7.971, 5.71], [1.891, 6.029, 7.231], [-5.969, 6.012, 7.236], [-1.966, 9.969, 7.242], [-1.916, 1.971, 7.284], [-2.052, 6.009, 7.309], [-4.056, 10.045, 8.668], [0.066, 9.823, 8.792], [0.102, 2.007, 8.866], [-0.064, 6.062, 8.874], [-4.055, 6.004, 8.896], [-4.054, 3.825, 9.993], [-3.926, 11.949, 10.068], [0.042, 4.044, 10.118], [-4.085, 8.151, 10.089], [0.022, 7.978, 10.403], [-5.944, 3.209, 11.334], [-2.057, 3.85, 11.363], [1.986, 4.489, 11.415], [-2.256, 8.963, 11.497], [-2.396, 5.995, 11.749], [2.355, 8.195, 11.684], [-0.294, 7.635, 13.148], [-2.817, 2.191, 13.547], [2.392, 6.27, 13.384], [-6.172, 5.576, 13.464], [1.199, 3.521, 13.597], [-4.195, 6.246, 13.711], [-5.528, 3.625, 13.8], [-0.132, 0.878, 13.679], [-1.552, 4.944, 13.792], [-0.793, 2.923, 13.971], [-3.541, 4.217, 14.124], [-2.835, 8.944, 14.004], [0.442, 5.687, 13.94], [-3.59, 10.894, 14.114], [-4.828, 8.306, 14.122], [-0.792, 9.548, 14.075], [1.653, 8.145, 14.169], [-2.095, 6.996, 14.276], [-4.258, 6.198, 15.808], [1.184, 3.546, 15.702], [-5.578, 3.645, 16.052], [-0.142, 0.936, 15.718], [-1.521, 4.933, 16.11], [-3.524, 4.211, 16.363], [-0.806, 2.889, 16.282], [-0.691, 9.637, 16.371], [0.528, 5.556, 16.256], [1.825, 8.299, 16.326], [-6.259, 5.662, 16.625], [-4.887, 8.21, 16.342], [-3.571, 11.028, 16.468], [-2.259, 6.924, 16.411], [-2.808, 9.008, 16.217], [-2.773, 2.279, 15.661], [2.499, 6.262, 16.236], [-0.206, 7.565, 16.36], [-4.875, 8.228, 19.198], [-2.057, 6.801, 18.676], [0.495, 5.544, 19.342], [-6.186, 5.503, 18.942], [-3.397, 4.194, 18.871], [-0.827, 2.892, 19.379], [-3.544, 10.849, 18.862], [-0.837, 9.451, 18.6], [1.82, 8.109, 19.362], [-5.453, 3.501, 18.491], [-2.774, 2.141, 18.699], [-0.249, 0.878, 18.765], [-2.887, 8.823, 18.532], [-0.054, 7.452, 18.485], [2.426, 6.163, 18.488], [-4.134, 6.215, 18.584], [-1.361, 4.771, 18.388], [1.145, 3.551, 18.79], [-4.081, 6.178, 20.666], [-1.5, 4.903, 21.268], [1.193, 3.475, 21.191], [-5.447, 3.432, 20.628], [-2.905, 2.167, 20.939], [-0.118, 0.831, 21.156], [-2.72, 8.822, 20.685], [-0.201, 7.535, 21.427], [2.523, 6.183, 21.312], [-0.88, 9.579, 21.629], [1.839, 8.2, 21.518], [-3.41, 10.786, 21.256], [-2.248, 6.898, 21.562], [0.511, 5.494, 21.448], [-4.739, 8.149, 21.35], [-3.51, 4.195, 21.289], [-0.867, 2.841, 21.508], [-6.042, 5.456, 21.283]]}, "structure_relaxed_in_r2scan": {"lattice_angstrom": [[4.002, 8.004, 0.0], [-8.004, 4.002, 0.0], [0.322, -3.435, 39.992]], "species": ["N", "N", "N", "Ta", "Ta", "Ta", "Ta", "Ta", "Ta", "Ta", "Ta", "Ta", "N", "N", "N", "N", "N", "N", "N", "N", "N", "N", "N", "N", "N", "N", "Ta", "Ta", "Ta", "Ta", "Ta", "Ta", "Ta", "N", "Ta", "Ta", "P", "P", "P", "P", "P", "P", "In", "In", "In", "In", "In", "P", "P", "P", "P", "P", "Ga", "Ga", "Ga", "Ga", "Ga", "P", "P", "P", "P", "P", "In", "In", "In", "In", "In", "P", "P", "P", "P", "P", "Ga", "Ga", "Ga", "Ga", "Ga", "P", "P", "P", "P", "P", "In", "In", "In", "In", "In", "P", "P", "P", "P", "P", "Ga", "Ga", "Ga", "Ga", "Ga", "P", "P", "P", "P", "P", "In", "In", "In", "In", "In", "P", "P", "P", "P", "P", "Ga", "Ga", "Ga", "Ga", "Ga", "P", "P", "P", "P", "P", "P", "Ta", "Ta", "Ta", "N", "Ta", "Ta", "Ta", "Ta", "Ta", "N", "N", "Ta", "N", "N", "N", "N", "N", "N", "N", "N", "N", "N", "N", "Ta", "Ta", "Ta", "Ta", "Ta", "Ta", "Ta", "Ta", "Ta", "N", "N", "N", "N", "N", "N", "N", "N", "N", "N", "N", "N", "N", "Ta", "Ta", "Ta", "Ta", "Ta", "Ta", "Ta", "Ta", "Ta", "N", "N", "N", "N", "N", "N", "N", "N", "N", "Ta", "Ta", "Ta", "Ta", "Ta", "Ta", "Ta", "Ta", "Ta"], "cartesian_positions_angstrom": [[-2.246, 10.117, -16.236], [0.45, 8.707, -16.025], [3.08, 7.412, -15.692], [-4.208, 2.702, -16.34], [-6.972, 4.079, -16.276], [-1.518, 1.369, -16.384], [-0.152, 3.997, -16.471], [1.161, 6.714, -16.354], [-4.262, 9.412, -16.212], [-1.637, 8.125, -16.385], [-2.948, 5.468, -16.337], [-5.6, 6.776, -16.247], [-4.932, 4.718, -16.077], [-2.158, 3.421, -15.993], [-0.876, 6.039, -15.939], [0.4, 2.088, -15.637], [1.716, 4.708, -15.641], [-3.603, 7.43, -15.752], [-1.592, 8.21, -14.276], [-6.845, 3.968, -14.134], [-1.647, 1.418, -14.06], [1.06, 6.747, -14.034], [-4.279, 2.655, -14.085], [-4.107, 9.462, -13.886], [-5.569, 6.692, -13.996], [-2.953, 5.407, -14.118], [-4.973, 4.729, -13.736], [-0.946, 6.079, -13.813], [-2.244, 3.365, -13.725], [0.41, 2.101, -13.529], [1.69, 4.787, -13.566], [3.109, 7.393, -13.587], [-3.548, 7.454, -13.543], [-0.274, 4.109, -13.534], [0.377, 8.7, -13.506], [-2.149, 10.035, -13.088], [-1.579, 7.75, -11.857], [0.034, 0.536, -11.569], [-5.339, 7.931, -11.414], [-4.806, 4.08, -11.381], [1.798, 8.082, -11.37], [-2.601, 3.887, -11.275], [-2.093, 9.99, -10.122], [-5.962, 5.974, -9.934], [-2.035, 6.066, -9.9], [2.036, 5.93, -9.953], [-2.065, 2.015, -9.658], [0.01, 5.947, -8.39], [-3.979, 10.059, -8.366], [0.056, 2.023, -8.313], [-0.172, 9.951, -8.319], [-3.998, 6.037, -8.291], [-4.013, 3.987, -7.032], [-3.995, 8.051, -7.031], [0.016, 0.009, -7.018], [0.012, 4.008, -7.003], [-0.018, 7.959, -7.037], [-5.998, 4.008, -5.706], [2.014, 4.015, -5.711], [1.997, 8.002, -5.734], [-2.006, 3.992, -5.722], [-2.006, 7.998, -5.711], [-2.001, 10.005, -4.164], [-6.003, 6.003, -4.164], [2.001, 6.003, -4.164], [-2.001, 2.001, -4.164], [-2.001, 6.003, -4.164], [0.0, 10.005, -2.616], [-4.002, 6.003, -2.616], [-4.002, 10.005, -2.616], [0.0, 2.001, -2.616], [0.0, 6.003, -2.616], [-4.002, 4.002, -1.308], [-4.002, 8.004, -1.308], [0.0, 0.0, -1.308], [0.0, 4.002, -1.308], [0.0, 8.004, -1.308], [-6.003, 4.002, 0.0], [2.001, 4.002, 0.0], [2.001, 8.004, 0.0], [-2.001, 4.002, 0.0], [-2.001, 8.004, 0.0], [-2.001, 10.005, 1.549], [-6.003, 6.003, 1.549], [2.001, 6.003, 1.549], [-2.001, 2.001, 1.549], [-2.001, 6.003, 1.549], [0.0, 10.005, 3.098], [-4.002, 6.003, 3.098], [-4.002, 10.005, 3.098], [0.0, 2.001, 3.098], [0.0, 6.003, 3.098], [-4.002, 4.002, 4.406], [-4.002, 8.004, 4.406], [0.0, 0.0, 4.406], [0.0, 4.002, 4.406], [0.0, 8.004, 4.406], [-5.987, 3.998, 5.715], [1.989, 3.998, 5.709], [1.997, 8.027, 5.694], [-2.002, 3.998, 5.739], [-2.008, 7.993, 5.719], [1.869, 6.025, 7.216], [-5.956, 6.001, 7.26], [-1.966, 9.994, 7.267], [-1.938, 1.988, 7.29], [-2.049, 6.004, 7.299], [-4.091, 10.065, 8.666], [0.059, 9.852, 8.818], [0.089, 2.022, 8.857], [-0.065, 6.039, 8.867], [-4.027, 6.036, 8.907], [-4.013, 3.879, 10.036], [-4.056, 11.977, 10.056], [0.067, 4.039, 10.163], [-4.063, 8.167, 10.097], [-0.106, 7.943, 10.39], [-6.011, 3.33, 11.269], [-1.989, 3.826, 11.387], [2.06, 4.451, 11.472], [-2.257, 9.076, 11.457], [-2.268, 6.058, 11.733], [2.317, 8.214, 11.845], [0.014, 7.626, 13.118], [-2.578, 2.146, 13.558], [2.623, 6.273, 13.504], [-5.961, 5.581, 13.729], [1.328, 3.525, 13.665], [-3.924, 6.276, 13.656], [-5.235, 3.549, 13.702], [0.031, 0.827, 13.705], [-1.29, 4.952, 13.732], [-0.595, 2.887, 13.961], [-3.332, 4.204, 14.03], [-2.648, 8.843, 13.894], [0.67, 5.711, 14.033], [-3.4, 10.835, 14.15], [-4.648, 8.304, 14.159], [-0.575, 9.507, 14.029], [1.894, 8.113, 14.311], [-1.87, 6.972, 14.343], [-3.998, 6.198, 15.776], [1.336, 3.543, 15.77], [-5.374, 3.613, 15.756], [0.004, 0.913, 15.735], [-1.34, 4.857, 15.831], [-3.324, 4.212, 16.323], [-0.664, 2.888, 16.344], [-0.576, 9.666, 16.441], [0.642, 5.513, 16.393], [2.007, 8.3, 16.479], [-6.0, 5.58, 16.31], [-4.709, 8.176, 16.403], [-3.311, 10.983, 16.489], [-2.012, 6.829, 16.47], [-2.636, 8.931, 16.252], [-2.608, 2.254, 15.701], [2.673, 6.246, 16.328], [0.0, 7.58, 16.457], [-4.783, 8.074, 19.296], [-2.039, 6.712, 19.21], [0.616, 5.381, 19.392], [-6.107, 5.433, 19.286], [-3.374, 4.085, 19.23], [-0.714, 2.736, 19.366], [-3.434, 10.743, 18.933], [-0.731, 9.384, 18.739], [1.932, 8.044, 19.038], [-5.369, 3.474, 18.619], [-2.701, 2.127, 18.676], [-0.048, 0.793, 18.688], [-2.775, 8.678, 18.571], [-0.07, 7.294, 18.604], [2.545, 5.978, 18.557], [-4.068, 6.072, 18.682], [-1.384, 4.721, 18.728], [1.258, 3.394, 18.738], [-4.055, 6.047, 20.821], [-1.411, 4.746, 21.064], [1.274, 3.375, 21.21], [-5.401, 3.323, 20.762], [-2.805, 2.016, 20.876], [-0.064, 0.696, 21.168], [-2.682, 8.748, 20.796], [-0.105, 7.425, 21.143], [2.62, 6.084, 21.168], [-0.773, 9.422, 21.58], [1.897, 8.112, 21.542], [-3.347, 10.684, 21.371], [-2.134, 6.743, 21.473], [0.614, 5.384, 21.509], [-4.674, 8.027, 21.436], [-3.429, 4.05, 21.411], [-0.785, 2.719, 21.516], [-5.992, 5.362, 21.424]]}}], "notes_on_the_results": {"notes": ["in cells 2, 3 and 4 the two interfaces together are rich in the semiconductor's anions, as the search could choose among a face's endings and add atoms; a real contact with fewer to draw on could have another barrier", "the relaxation of cell 4 stopped before it had settled, so those values aren't a fully relaxed interface's", "at this strain the contact's ideal crystal is unstable, and distorts in the cell as it does in the bulk; the interface energy is rough, since a thin film needn't distort just as that bulk does, and each 0.03 eV an atom between them is worth about 0.3 J/m², or 33% of the interface energy", "the search could add or remove atoms at the chemical potentials given, as if from a reservoir, and the interface energy includes what that gained; had the two crystals been their only source, with pure elements left over or the alloy's proportions shifted, the same cells would give 1.29 J/m², or less if those elements reacted in turn", "along (001) this ordered alloy is a stack of pure planes, and the search tried only three of each face's four endings, so which parent compound's layer meets the contact, and a surplus of up to a plane, may come from that limit or from only a slight preference"]}, "run_times": ["structure search with the learned potential PET-MAD, 7 runs (102 to 222 atoms): 513 to 1,329 s each on 16 vCPUs (AMD EPYC).", "r²SCAN relaxation in our DFT code, 4 runs (194 to 222 atoms): 734 to 2,155 s each on 16 vCPUs (Intel Xeon).", "r²SCAN single point in our DFT code (194 atoms): 1,811 s on 16 vCPUs (AMD EPYC).", "r²SCAN single point in our DFT code, 3 runs (195 to 222 atoms): 134 to 239 s each on 60 vCPUs (AMD EPYC, Intel Xeon).", "r²SCAN single points of the bulk references in our DFT code (2 atoms): 4 s on 16 vCPUs (AMD EPYC).", "relaxation of the strained bulk contact with the learned potential PET-MAD, 4 runs (2 atoms): 15 to 20 s each on 4 vCPUs (AMD EPYC, Intel Xeon).", "relaxations of a shaken bulk supercell with the learned potential PET-MAD, 4 runs (64 to 96 atoms): 58 to 87 s each on 16 vCPUs (AMD EPYC, Intel Xeon).", "r²SCAN relaxation of a bulk supercell of the contact in our DFT code, 4 runs (64 to 96 atoms): 155 to 859 s each on 16 vCPUs (AMD EPYC, Intel Xeon).", "r²SCAN single point of a bulk supercell of the contact in our DFT code, 8 runs (64 to 96 atoms): 25 to 923 s each on 16 vCPUs (AMD EPYC, Intel Xeon)."]}